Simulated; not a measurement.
{"formula": "AgPdCrO4", "space_group": "Imma", "property": "band gap", "method": {"name": "HSE06, without phonons or spin–orbit coupling", "program": "dft", "known_error": "In our tests on 44 magnetic insulators of 3d metals, HSE06 missed the measured gap, mostly an edge of absorption, by 0.7 eV on average, and was usually too wide."}, "notes": ["Whether the gap is direct is judged in the zone of the magnetic cell, which is twice as large as the crystal's primitive cell and folds its bands.", "The remaining notes are on the crystal's structure and ground state.", "r²SCAN+U can choose the wrong magnetic order, or give one to a crystal that really has none."], "structure": {"cell": {"a": 6.046, "b": 6.339, "c": 8.677}, "sites": [["Ag", "4e", 0, 0.25, 0.6401], ["Pd", "4a", 0, 0, 0], ["Cr", "4c", 0.25, 0.25, 0.25], ["O", "8h", 0, 0.0469, 0.2324], ["O", "8i", 0.2133, 0.25, 0.0203]], "relaxed_in": "r²SCAN+U (U = 1 eV on Cr)", "starting_structure": "a calculated one from the Alexandria database"}, "values": {"band_gap_eV": 1.57, "gap_type": "direct", "least_direct_gap_eV": 1.57, "sizes_of_the_largest_moments_within_atomic_spheres_μB": {"Cr": 2.45}}, "ground_state": {"method": "r²SCAN+U", "program": "dft", "energy_above_hull_meV_per_atom": 46, "band_gap_eV": 0.69, "magnetic_order": "antiferromagnetic"}, "run_times": {"this_property": ["HSE06 single point with band energies (28 atoms, 24 k-points, bands at 6 k-points, spin-polarised): 94 s on 16 vCPUs (AMD EPYC)."]}}